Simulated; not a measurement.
{"fragment": "Al", "formula": "Al", "covered_by": "O*, 6 in the cell, or 6.6 a nm²", "face": "CoAl(110)", "about": "Part of a network of reactions for the thermal atomic layer deposition of CoAl on itself. The slab was cut from the crystal at rev-vdW-DF2's lattice (a = 2.839 Å), and is 6.2 Å thick, with its lowest 50% of atoms held and Al and Co outermost. It's the face that NiAl and RhAl have lowest in rev-vdW-DF2, and its surface energy is 5% above that of CoAl's own lowest, (210), at the middle of the film's range of chemical potentials. In rev-vdW-DF2's tests of this slab with Cl, CO and an adatom, a finer k-mesh than the energies' moved an energy of adsorption by up to 0.02 eV (0.8%), a wider cell (where the site was the same) by 0.006 eV (0.3%), and more held layers by 0.04 eV (1.9%), where the percentages are of those energies' mean size. The clean slab has no moment in rev-vdW-DF2, but r²SCAN+rVV10 has a magnetic state that is 41 meV an atom lower, which isn't used.", "method": "Plane-wave PAW DFT in our DFT code. rev-vdW-DF2 made the structures and vibrations, from starts that learned potentials proposed, and r²SCAN+rVV10, optB88-vdW and RPBE are single points on those structures. optB88-vdW is close kin to rev-vdW-DF2, so their agreement shows little. RPBE has no dispersion, so it binds large fragments too weakly, to the slab and to each other. A star marks what is adsorbed. Energies are electronic, with no zero-point energy unless they say so. PET-MAD ran with D3 dispersion. The slab is Al32Co32, with its lowest 32 atoms held, in a cell of 0.91 nm² by 20 Å, with a dipole correction. Its k-mesh is 2×2 shifted for structures and 3×3 shifted for energies, which are extrapolated from a Gaussian smearing of 0.2 eV. Each energy had a search for lower electronic states. rev-vdW-DF2's also tested for a magnet, and the other methods have spin only where it found one. In a bond or a structure the slab's atoms are marked (s) and the layer's (l), and z is from the slab's highest atom under the layer alone. Atoms count as bonded within 1.22 times the sum of their covalent radii plus 0.1 Å, and hollows of different stacking aren't told apart. Wavenumbers are with the slab held still, so by the reduced mass the stretch of a bond to one of its atoms is too low, by up to about half where that atom is much the lighter. The layer is held still too, so the stretch of a heavy atom's bond to one of its light atoms can be several times too low. The layer's copies are spectators, and whatever the equation names is added to them. Every structure has that same count, which stay whole on the slab but are arranged anew, and its energy is taken against the layer alone, as its own search arranged it, which needn't be the lowest way. What is added can squeeze the spectators into the rest of a small cell, which can cost more than on a wide face at this coverage. Only a metal atom that is added, bare or in a complex, may bond to spectators, and not if one of its ligands is their like. Any other bond to one counts as another species, and so as another step. Whether such a layer would form, or last at a process's temperature, isn't tested here.", "the_layer_alone_in_rev-vdW-DF2": {"copies_by_their_bonds": {"O to 2 Al and 1 Co": 6}}, "known_errors": ["Against 9 binding energies of H, O and small molecules on Ru, Rh and Ir, derived from measurements, the mean absolute error was 0.33 eV (29% of the mean size) in rev-vdW-DF2, 0.49 (43%) in r²SCAN+rVV10, 0.33 (29%) in optB88-vdW and 0.29 (25%) in RPBE. In rev-vdW-DF2, all of them were too strong. RPBE's error is mostly that of NH₃ and two alkanes, which it binds too weakly or not at all. In rev-vdW-DF2, 7 differences between them of over 0.2 eV (0.61 on average) were 25% off, and 100% had the right sign. So rev-vdW-DF2 missed our pass mark (0.2 eV and 25%, with differences under 50% off and 85% right in sign). Trends between faces are barely tested. No measured case had a halogen, a precursor or a large ligand, or was on Mo or a compound.", "That check is of clean faces. Among spectators only two values were checked, water's binding among O on Ru and CO's barrier to burning among O on Rh (with 0.44 of a layer, against the measured 0.5), and the mean absolute error was 0.18 eV (20% of the mean size) in rev-vdW-DF2, 0.33 (37%) in r²SCAN+rVV10, 0.18 (21%) in optB88-vdW and 0.27 (30%) in RPBE. These are too few for a pass.", "A lower arrangement may exist. A fragment that is no step's reactant has seldom had such a start.", "Of 161 random states and tops on covered faces, a search twice as long from another seed found one lower by over 0.1 eV for 29 (18%), by 1.12 eV at most, and only a higher one for 25. It found one for 1 of the 2 that had none.", "In 14 random cases with no spin in the narrower cells, VASP's r²SCAN+rVV10 gave the saddles' heights over their two ends within 0.008 eV of this program's on average (1.0% of their mean size), and 0.04 eV at worst."], "search": "The learned potential PET-MAD relaxed 64 starts, and then 32 changes to the lowest. Another learned potential relaxed the lowest again. DFT relaxed 3 of the proposed structures.", "reaction": "Al(solid) → Al*", "its_energy_eV": {"covered": {"rev-vdW-DF2": -0.93, "r²SCAN+rVV10": -0.8, "optB88-vdW": -0.98, "RPBE": -0.68, "range": "0.30 eV, 35% of their mean size (0.18 eV without RPBE)", "signs": "agree"}, "clean": {"rev-vdW-DF2": -0.56, "r²SCAN+rVV10": -0.54, "optB88-vdW": -0.6, "RPBE": -0.34}}, "rise_from_the_clean_face_eV": {"rev-vdW-DF2": -0.37, "r²SCAN+rVV10": -0.26, "optB88-vdW": -0.38, "RPBE": -0.34, "range": "0.12 eV, 36% of their mean size (0.12 eV without RPBE)", "signs": "agree"}, "in_rev-vdW-DF2": {"bonded": "Al to 2 Al and 2 Co; Al to a spectator's O (×2)", "bonded_on_the_clean_face": "Al to 2 Al and 2 Co", "bonds_to_the_slab_Å": {"Al1–Co(s)": [2.56, 2.56], "Al1–Al(s)": [2.71, 2.85]}, "bader_charge_e": 1.33, "work_function_eV": {"the_layer_alone": 5.72, "with_it": 5.11}, "moment_of_the_cell_μB": {"the_layer_alone": 0.0, "with_it": 0.48}, "wavenumbers_cm-1": "173 297 338", "sum_of_the_atoms_moments_without_their_signs_μB": {"about": "Some moments are opposed, so a change in the cell's moment may be one of their order.", "the_layer_alone": 4.4, "with_it": 4.1}, "to_the_nearest_spectators_Å": ["Al1–O(l) 1.87", "Al1–O(l) 1.87", "Al1–O(l) 4.46"], "structure_Å": "Al1 0.00 0.00 1.52; Al(s) -1.61 1.13 -0.34; Al(s) 1.80 -1.28 -0.27; Co(s) 1.03 0.99 -0.60; Co(s) -0.59 -1.31 -0.60; O(l) -1.71 -0.36 0.86; O(l) -0.23 1.73 0.86; O(l) -3.43 -2.74 0.73"}, "notes_on_the_results": {"doubts": ["Al* has a moment, but r²SCAN+rVV10 would make the whole slab a magnet. So that method ran without spin, and its energy includes rev-vdW-DF2's change with spin, of -0.03 eV.", "The layer alone has a moment, but r²SCAN+rVV10 would make the whole slab a magnet. So that method ran without spin, and its energy includes rev-vdW-DF2's change with spin, of -0.03 eV."]}, "run_times": ["a search for a fragment's layers with the learned potential PET-MAD (80 atoms): 2,320 s on 16 vCPUs (AMD EPYC).", "anneals by molecular dynamics, and relaxations with a learned potential, and not DFT (70 atoms): 84 s on one shared H100.", "relaxations with a learned potential, and not DFT, 2 runs (70 to 71 atoms): 1 to 3 s each on one shared H100.", "rev-vdW-DF2 relaxation of a slab in our DFT code, 8 runs (70 to 71 atoms): 40 to 79 s each on 16 vCPUs (AMD EPYC, Intel Xeon).", "rev-vdW-DF2 single point on a slab in our DFT code, with a search for lower electronic states, 6 runs (70 to 71 atoms): 16 to 1,247 s each on 16 vCPUs (AMD EPYC, Intel Xeon).", "a search for a fragment's poses with the learned potential PET-MAD (65 atoms): 62 s on 16 vCPUs (AMD EPYC).", "a search for a fragment's poses among spectators with the learned potential PET-MAD (71 atoms): 251 s on 16 vCPUs (Intel Xeon).", "r²SCAN+rVV10 single point on a slab in our DFT code, with a search for lower electronic states, 2 runs (70 to 71 atoms): 53 to 122 s each on 16 vCPUs (AMD EPYC).", "optB88-vdW single point on a slab in our DFT code, with a search for lower electronic states, 2 runs (70 to 71 atoms): 244 to 354 s each on 16 vCPUs (AMD EPYC, Intel Xeon).", "RPBE single point on a slab in our DFT code, with a search for lower electronic states, 2 runs (70 to 71 atoms): 179 to 302 s each on 16 vCPUs (AMD EPYC, Intel Xeon).", "rev-vdW-DF2 force constants of an adsorbate by finite differences in our DFT code (71 atoms): 67 s on 16 vCPUs (AMD EPYC)."]}